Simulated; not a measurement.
{"formula": "RbLi(NH2)2", "space_group": "Pnma", "property": "electric field gradients and quadrupole couplings", "method": {"name": "r²SCAN+rVV10", "program": "dft", "known_error": "In our tests on 74 crystals, 83 quadrupole couplings of various elements lay typically 10% from the measured ones, and within 25% four times in five, though small ones can be far off."}, "notes": ["The gradients are for atoms at rest. Vzz is the tensor's principal value of largest size. A coupling is the size of eQVzz/h, for the isotope's tabulated quadrupole moment Q (Stone, IAEA, INDC(NDS)-0833, 2021). A site's number counts its element's sites in the structure's order.", "Our tests had no ²H, and no ¹⁴N in a molecule. Where water or a CH₃, NH₃ or NH₄ group turns, a measured coupling is an average, and can be far smaller.", "The remaining notes are on the crystal's structure and ground state.", "The gap in r²SCAN+rVV10 is typically 20 to 30% too narrow, by our tests."], "caution": "Some of these results are doubtful; see the notes after them.", "values": {"sites": {"Rb": {"Vzz_1e21_V_per_m2": 1.15, "asymmetry": 0.78, "isotope": "87Rb", "quadrupole_coupling_size_MHz": 3.72, "highest_NQR_line_MHz": 2.04}, "Li": {"Vzz_1e21_V_per_m2": -0.086, "asymmetry": 0.35, "isotope": "7Li", "quadrupole_coupling_size_MHz": 0.083, "highest_NQR_line_MHz": 0.042}, "N1": {"Vzz_1e21_V_per_m2": -6.93, "asymmetry": 0.86, "Vzz_axis": "along b", "isotope": "14N", "quadrupole_coupling_size_MHz": 3.43, "highest_NQR_line_MHz": 3.31}, "N2": {"Vzz_1e21_V_per_m2": -7.54, "asymmetry": 0.77, "Vzz_axis": "at 90° to the line to its nearest atom, an H", "isotope": "14N", "quadrupole_coupling_size_MHz": 3.73, "highest_NQR_line_MHz": 3.52}, "H1": {"Vzz_1e21_V_per_m2": 3.47, "asymmetry": 0.13, "isotope": "2H", "quadrupole_coupling_size_MHz": 0.24, "highest_NQR_line_MHz": 0.188}, "H2": {"Vzz_1e21_V_per_m2": 3.75, "asymmetry": 0.11, "isotope": "2H", "quadrupole_coupling_size_MHz": 0.259, "highest_NQR_line_MHz": 0.202}, "H3": {"Vzz_1e21_V_per_m2": 3.8, "asymmetry": 0.12, "isotope": "2H", "quadrupole_coupling_size_MHz": 0.263, "highest_NQR_line_MHz": 0.205}}}, "structure": {"cell": {"a": 7.62, "b": 3.788, "c": 11.358}, "sites": [["Rb", "4c", 0.1282, 0.25, 0.2412], ["Li", "4c", 0.3837, 0.25, 0.5004], ["N", "4c", 0.1158, 0.25, 0.9092], ["N", "4c", 0.1564, 0.25, 0.6087], ["H", "4c", 0.1247, 0.25, 0.8193], ["H", "4c", 0.2442, 0.25, 0.9354], ["H", "8d", 0.092, 0.0418, 0.5707]], "relaxed_in": "r²SCAN+rVV10", "starting_structure": "a calculated one from the Materials Project"}, "ground_state": {"method": "r²SCAN+rVV10", "program": "dft", "energy_above_hull_meV_per_atom": 0, "magnetic_order": "none"}, "notes_on_the_results": {"notes": ["By Löwdin's projections, N1's p orbital along the axis of Vzz holds 1.83 electrons, and the two across it 1.41 each on average; N2's p orbital along the axis of Vzz holds 1.83 electrons, and the two across it 1.38 each on average. These counts move charge from anions to cations, so they compare only between sites with like neighbours, and to about 0.03 electron. In our tests such counts followed large changes of a gradient, but not always those of about 10%.", "Where the asymmetry is near 1, Vzz's sign and axis say little."]}, "run_times": {"this_property": ["r²SCAN+rVV10 single point with electric field gradients (32 atoms, 120 k-points): 7 s on 16 vCPUs (AMD EPYC).", "r²SCAN+rVV10 single point (32 atoms, 120 k-points): 10 s on 16 vCPUs (AMD EPYC).", "Together these used 4.5 vCPU-minutes."]}}